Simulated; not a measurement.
{"formula": "HgCo2Cl6", "space_group": "C2/c", "property": "magnetic ground state among collinear orders", "method": {"name": "r²SCAN+U+rVV10 (U = 2.3 eV on Co)", "program": "dft", "known_error": "On oxides and halides with a U in our tests, it told rightly whether a magnet has a net moment or is an antiferromagnet in 158 of 184, missed measured ordered moments by 0.3 μB on average, and gave an order to 10 of 11 that really have none. Its competing phases and elements may have used any of our builds. Put on one zero, their energies agreed within 0.13 meV per atom in nine of ten, but about one magnetic run in fifty ended in another state."}, "notes": ["The moments are spins alone, and a site's is that within a sphere whose radius is about 0.4 of its atom's shortest bond.", "A label such as Cl1 counts that element's sites, in the structure's order.", "The values with spin–orbit coupling rest on a further run, with no atom moved and the spins started along c. All the others leave it out.", "In our tests on five chlorides and bromides, the gap in r²SCAN with a U was up to 1.5 eV too narrow."], "caution": "Some of these results are doubtful; see the notes after them.", "structure": {"cell": {"a": 13.14, "b": 11.636, "c": 6.361, "beta": 111.76}, "sites": [["Hg", "4e", 0, 0.1689, 0.25], ["Co", "8f", 0.1938, 0.4192, 0.2721], ["Cl", "8f", 0.122, 0.0718, 0.6219], ["Cl", "8f", 0.1301, 0.2525, 0.084], ["Cl", "8f", 0.1282, 0.419, 0.5592]], "relaxed_in": "r²SCAN+U+rVV10 (U = 2.3 eV on Co)", "starting_structure": "a calculated one from the Alexandria database"}, "values": {"magnetic_order": "antiferromagnetic", "kind_of_order_is_decided_in_this_method": true, "net_moment_μB_per_formula_unit": 0.0, "site_moments_μB": {"Co": [2.57, -2.57], "Cl1": [0.04, -0.04], "Cl2": [0.04, -0.04]}, "with_spin_orbit": {"sizes_of_spin_moments_μB": {"Co": 2.57}}, "without_it_on_the_same_k_points": {"sizes_of_spin_moments_μB": {"Co": 2.57}}, "list_of_orders": [{"order": "the ground state's order (spins opposed in all of the Co–Co pairs at 3.69 Å, all at 4.79 Å and none at 4.99 Å)", "energy_meV_per_magnetic_atom": -10.8}, {"order": "spins opposed in all of the Co–Co pairs at 3.69 Å, all at 4.79 Å and all at 4.99 Å", "energy_meV_per_magnetic_atom": -10.2}, {"order": "spins opposed in all of the Co–Co pairs at 3.69 Å, none at 4.79 Å and all at 4.99 Å", "energy_meV_per_magnetic_atom": -10.2}, {"order": "spins opposed in all of the Co–Co pairs at 3.69 Å, none at 4.79 Å and none at 4.99 Å", "energy_meV_per_magnetic_atom": -10.1}, {"order": "parallel spins", "energy_meV_per_magnetic_atom": 0}]}, "ground_state": {"method": "r²SCAN+U+rVV10", "program": "dft", "energy_above_hull_meV_per_atom": 74}, "notes_on_the_results": {"notes": ["By their coarse meshes of k-points, the list's energies can be several meV off.", "The crystal's relaxation moved far from the starting structure.", "Spins are opposed in all of the Co–Co pairs at 3.69 Å and in all at 4.79 Å. The spins form alternating (001) layers, 3.0 Å apart.", "This is the lowest state found from 16 collinear starts. The list's distances and energies, per Co, are from rougher runs with fewer k-points, on the structure relaxed from parallel spins. With the full k-points, and relaxed only where that promised a gain, this state lies 10.8 meV per Co below parallel spins. Relaxing this order promised next to no gain, so its structure is the one to which the parallel start relaxed. The list leaves out further states, from −5.5 up.", "The electrons with a U may settle in several states, and this is the lowest that a search found in this cell."]}}